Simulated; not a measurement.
{"subject": "A step of wet etching: the B–O bond of [BF₃–OSiH₃]⁻, attacked in water by OH⁻, with 3 further water molecules", "context": "The cluster is a free molecule that stands for one site of borosilicate glass, with no lattice to hold it. The etchant is met in TMAH, KOH and ammonia baths. Clusters and etchants are crossed systematically, so this needn't be a workable etch, and one step's rate isn't a film's etch rate.", "cluster_smiles": "F[B-:1](F)(F)[O:2][SiH3]", "etchant_smiles": "[OH-:3]", "numbered_atoms": "1 is the centre, 2 leaves it, and 3 or an atom like it attacks. Protons on N, O, S and halogens are free to move, so the names are of the starting forms.", "total_charge": -2, "method": {"search": "A learned potential (OrbMol-v2), with a correction for the solvent that we fitted to DFT, searched at random for the complexes, intermediates and saddles, with protons passing directly or by way of the other molecules. It kept only paths on which the named etchant breaks the named bond, though a water may bind the centre too, and which leave the cluster's other bonds whole. So an attack by another of the molecules, on another bond or on a capping group may be faster. Most of that search ran on a quicker network that we taught to copy the potential, which then refined the lowest. All structures are closed shells, so no path by way of radicals, or of the solid's own electrons and holes, was searched.", "structures_and_vibrations": "B3LYP-D4 in PySCF, in a C-PCM continuum of water with SMD's radii (but at least 2 Å for metals), then converged the lowest candidates, followed each saddle downhill to both its ends by relaxations in short steps, and gave the vibrations, by differences of its forces. Its basis is def2-SVP on H to F, and def2-TZVP on heavier atoms without the main groups' f functions, with diffuse functions on N, chalcogens and halogens. Every structure, vibration and energy here is from DFT or beyond. ", "energies": "Final energies are single points by PySCF, in the def2-TZVPD basis with density fitting, in SMD's continuum of water at 25 °C, with SMD18's radii for Br and I and at least 2 Å for each metal. Elements past Kr have def2's scalar-relativistic core potentials, and there is no other relativity, no spin–orbit coupling and no counterpoise correction. The second continuum is C-PCM, with 1.2 times the van der Waals radii (1.32 Å for H, and at least 2.4 Å for metals) and no surface tensions. The values in a vacuum are on the same structures. There most ions with two or more negative charges don't bind their last electrons, which only the basis holds in. CCSD(T) is a composite estimate of its basis limit in a vacuum, with ωB97M-V's solvation energy added: Hartree–Fock in quadruple zeta, MP2's correlation extrapolated from triple and quadruple zeta (both by PySCF), and Psi4's DLPNO-CCSD(T) less its local MP2 in triple zeta, with its normal cut-offs, but for a tight one on pairs and looser ones on triples. The bases are jun-cc-pV(n+d)Z for H, B to F and Al to Cl, cc-pwCVnZ for the d block, and aug-cc-pwCVnZ less its highest diffuse shell for the heavier p block, with core potentials from Cu on. The d block's outer cores and the heavier p block's d shells are correlated, and other cores are frozen. On 14 small reactions of ours, the local approximation was 0.014 eV (0.6% of their mean size) from canonical CCSD(T) on average, and at most 0.04 eV (3%), and bound every complex a little too weakly.", "charges_and_bond_orders": "Charges, Wiberg's bond orders (both in intrinsic atomic orbitals) and frontier levels are ωB97M-V's in SMD. Atoms are numbered by their lines in that point's own structure, and angles are in degrees.", "free_energies": "A free energy adds to each method's energy the zero-point and thermal terms of a rigid rotor and harmonic oscillator, with Grimme's free-rotor entropy for soft modes, at 1 mol/L. Each state is the lowest arrangement that was found for it, with no symmetry number or entropy of conformers, so values are for one bond. Changes of conformer and of hydrogen bonds, the moves of protons away from an intermediate's centre or within the reactants' and products' complexes, and a metal's uptake of water are all taken to be fast.", "barriers_and_rates": "The barrier is the largest rise in free energy along the path, from the separate reactants, their complex, or any intermediate that is reached before that rise's top. B3LYP-D4, with estimated thermal terms, judges which minima off the path are so reached. But where such a minimum seemed deep enough to raise the barrier, and its way in lay within about 30 kJ/mol of that top, ωB97M-V at 25 °C settles it for all methods. Every method's barrier is along the path that is lowest by ωB97M-V, which needn't be its own lowest. Rates are Eyring's, with no tunnelling or recrossing. The continuum is that of pure water at 25 °C at every temperature, which is a rough stand-in for a hot or concentrated bath, and its own entropy is counted in the energy. Bringing molecules together costs a gas's entropy here, so a barrier from the separate reactants probably grows too fast with temperature, by roughly 15 kJ/mol in 100 K, and these rates give no reliable activation energy."}, "known_errors": "These calculations missed their check against measurements, in every method. On 31 measured rates of molecules in water, ωB97M-V's barriers are 13 kJ/mol (17%) off on average, which is over a hundredfold in rate. It orders 49 of 53 clearly different pairs of molecules' rates rightly, but its differences are about as far off as the measured ones are large. Against 19 etch rates of Si, Ge and their compounds, each taken as one site's barrier, it's 27 kJ/mol (30%) off, and orders only 16 of 21 clear pairs rightly, so it doesn't predict selectivities. Its 22 activation energies are 30 kJ/mol (51%) too low on average. No molecule tested an oxidation, fluoride's attack on Si, or any bond of Si or Ge but Si–O, and nothing tested HfO₂, ZrO₂, a low-k film or any III–V compound but AlN. For four reactions of fluoroborates, ωB97M-V's barriers are 16 kJ/mol (17%) off on average. Water's own path also runs in such a bath, so a barrier above water's doesn't mean that this etchant slows the step. In our own tests, three new searches in place of the one, with an earlier and less thorough way of following them up, moved 102 barriers by 4 kJ/mol (6%) on average, 13 of them by over 10, and by at most 26. Converging and vibrating the structures again in a triple-zeta basis on every atom moved 21 smaller cases' barriers by 1.2 kJ/mol (1.4%) on average, and by at most 4. The forces leave out the grid's response. Adding it, on a finer grid, moved 34 structures' free energies by 0.3 kJ/mol on average (0.4% of a typical barrier), and by at most 3.", "separate_reactants": {"about": "The zero of every level is the cluster alone at 1 mol/L, and the etchant together with its waters at 1 mol/L, each in the continuum.", "cluster": {"centre": "B2", "centre's_charge": 1.06, "centre's_neighbours": [{"atoms": "B2–O5", "group": "O(Si), which leaves", "length_ang": 1.44, "bond_order": 0.79, "charge": -0.94, "hydrogen_bonds_accepted": 0}, {"atoms": "B2–F1", "group": "F", "length_ang": 1.418, "bond_order": 0.7, "charge": -0.53, "hydrogen_bonds_accepted": 0, "angle_from_the_leaving_atom": 110}, {"atoms": "B2–F3", "group": "F", "length_ang": 1.425, "bond_order": 0.7, "charge": -0.54, "hydrogen_bonds_accepted": 0, "angle_from_the_leaving_atom": 111}, {"atoms": "B2–F4", "group": "F", "length_ang": 1.427, "bond_order": 0.69, "charge": -0.54, "hydrogen_bonds_accepted": 0, "angle_from_the_leaving_atom": 111}], "highest_filled_eV": -10.621, "lowest_empty_eV": 0.88}, "etchant_with_its_waters": {"molecules": "OH⁻ + 3 H₂O", "highest_filled_eV": -9.85}}, "mechanism": "direct: no adduct of the new group was found to lie on the path", "lowest_path_found": [{"point": "the reactants' complex", "molecules": "BSiH₃OF₃⁻ + OH⁻ + 3 H₂O", "free_energy_at_25_C_kJ_per_mol": {"ωB97M-V": 32.3, "PBE0-D3(BJ)": 35.0, "r²SCAN-D4": 29.3, "LC-ωPBE-D3(BJ)": 39.5, "CCSD(T)": 33.7, "ωB97M-V in C-PCM": 36.8}, "energy_without_thermal_terms_by_ωB97M-V_kJ_per_mol": -30.4, "centre": "B2", "centre's_charge": 1.04, "centre's_neighbours": [{"atoms": "B2–O5", "group": "O(Si), which leaves", "length_ang": 1.439, "bond_order": 0.79, "charge": -0.91, "hydrogen_bonds_accepted": 1}, {"atoms": "B2–F1", "group": "F", "length_ang": 1.43, "bond_order": 0.69, "charge": -0.51, "hydrogen_bonds_accepted": 1, "angle_from_the_leaving_atom": 111}, {"atoms": "B2–F3", "group": "F", "length_ang": 1.418, "bond_order": 0.72, "charge": -0.52, "hydrogen_bonds_accepted": 0, "angle_from_the_leaving_atom": 112}, {"atoms": "B2–F4", "group": "F", "length_ang": 1.421, "bond_order": 0.7, "charge": -0.5, "hydrogen_bonds_accepted": 1, "angle_from_the_leaving_atom": 110}]}, {"point": "saddle 1", "what": "Between the two ends of its descents, B2–O8 forms, B2–O5 breaks and H15 moves from O8 to O10.", "unstable_mode_per_cm": "345i", "that_mode_mostly_changes": ["B2–O8", "B2–O5"], "free_energy_at_25_C_kJ_per_mol": {"ωB97M-V": 190.5, "PBE0-D3(BJ)": 198.0, "r²SCAN-D4": 179.6, "LC-ωPBE-D3(BJ)": 210.3, "CCSD(T)": 194.4, "ωB97M-V in C-PCM": 201.7}, "energy_without_thermal_terms_by_ωB97M-V_kJ_per_mol": 137.5, "centre": "B2", "centre's_charge": 1.11, "centre's_neighbours": [{"atoms": "B2–O5", "group": "O(Si), which leaves", "length_ang": 2.428, "bond_order": 0.15, "charge": -1.1, "hydrogen_bonds_accepted": 1}, {"atoms": "B2–F1", "group": "F", "length_ang": 1.339, "bond_order": 0.83, "charge": -0.45, "hydrogen_bonds_accepted": 0, "angle_from_the_leaving_atom": 89}, {"atoms": "B2–F3", "group": "F", "length_ang": 1.341, "bond_order": 0.84, "charge": -0.45, "hydrogen_bonds_accepted": 0, "angle_from_the_leaving_atom": 91}, {"atoms": "B2–F4", "group": "F", "length_ang": 1.339, "bond_order": 0.83, "charge": -0.45, "hydrogen_bonds_accepted": 0, "angle_from_the_leaving_atom": 87}, {"atoms": "B2–O8", "group": "OH₂", "length_ang": 2.273, "bond_order": 0.19, "charge": -0.8, "hydrogen_bonds_accepted": 0, "angle_from_the_leaving_atom": 176}], "other_changing_bonds": [{"atoms": "O8–H15", "length_ang": 1.042, "bond_order": 0.63}, {"atoms": "O10–H15", "length_ang": 1.504, "bond_order": 0.23}], "other_imaginary_modes_counted_as_real_per_cm": ["41i"]}, {"point": "the products' complex", "molecules": "BHOF₃⁻ + SiH₃O⁻ + 3 H₂O", "free_energy_at_25_C_kJ_per_mol": {"ωB97M-V": 4.3, "PBE0-D3(BJ)": 4.2, "r²SCAN-D4": -0.8, "LC-ωPBE-D3(BJ)": 10.6, "CCSD(T)": 4.2, "ωB97M-V in C-PCM": 4.4}, "energy_without_thermal_terms_by_ωB97M-V_kJ_per_mol": -59.9, "centre": "B2", "centre's_charge": 1.05, "centre's_neighbours": [{"atoms": "B2–O5", "group": "O(Si), which leaves", "length_ang": 3.512, "bond_order": 0, "charge": -1.05, "hydrogen_bonds_accepted": 3}, {"atoms": "B2–F1", "group": "F", "length_ang": 1.422, "bond_order": 0.7, "charge": -0.53, "hydrogen_bonds_accepted": 0}, {"atoms": "B2–F3", "group": "F", "length_ang": 1.429, "bond_order": 0.69, "charge": -0.54, "hydrogen_bonds_accepted": 0}, {"atoms": "B2–F4", "group": "F", "length_ang": 1.449, "bond_order": 0.66, "charge": -0.53, "hydrogen_bonds_accepted": 1}, {"atoms": "B2–O8", "group": "OH", "length_ang": 1.422, "bond_order": 0.85, "charge": -0.82, "hydrogen_bonds_accepted": 1}], "imaginary_modes_counted_as_real_per_cm": ["6i"]}], "barrier": {"at_25_C_kJ_per_mol": {"ωB97M-V": 190.5, "PBE0-D3(BJ)": 198.0, "r²SCAN-D4": 179.6, "LC-ωPBE-D3(BJ)": 210.3, "CCSD(T)": 194.4, "ωB97M-V in C-PCM": 201.7}, "range_over_the_methods_kJ_per_mol": 30.7, "that_range_as_percent_of_ωB97M-V's_barrier": 16, "by_ωB97M-V_it_runs": "from the separate reactants to saddle 1", "its_parts_by_ωB97M-V_kJ_per_mol": {"energy_in_a_vacuum": 407.9, "the_continuum": -270.4, "zero_point_energy": 1.9, "thermal_enthalpy": 1.1, "minus_T_times_entropy": 50.0}, "the_same_rise_by_the_structures'_B3LYP-D4_kJ_per_mol": 198.6}, "rates": [{"celsius": 25, "barrier_by_ωB97M-V_kJ_per_mol": 190.5, "log10_of_the_rate_per_second_with_1_mol_per_L_of_etchant": {"ωB97M-V": -20.6, "PBE0-D3(BJ)": -21.9, "r²SCAN-D4": -18.7, "LC-ωPBE-D3(BJ)": -24.1, "CCSD(T)": -21.3, "ωB97M-V in C-PCM": -22.5}, "log10_of_the_dilute_rate_constant_from_the_separate_reactants_by_ωB97M-V_L_per_mol_s": -20.6}, {"celsius": 80, "barrier_by_ωB97M-V_kJ_per_mol": 200.0, "log10_of_the_rate_per_second_with_1_mol_per_L_of_etchant": {"ωB97M-V": -16.7, "PBE0-D3(BJ)": -17.8, "r²SCAN-D4": -15.1, "LC-ωPBE-D3(BJ)": -19.6, "CCSD(T)": -17.3, "ωB97M-V in C-PCM": -18.4}}], "net_reaction": {"about": "That bond's reaction with the neutral reagent, between separate molecules in the continuum with no explicit water, each at 1 mol/L but for water, which is pure. Against eight measured equilibria, ωB97M-V's net reactions are 28 kJ/mol (109%) too favourable for the four in which HF replaces a borate's OH, and 6 (47%) off on average for the rest.", "smiles": "F[B-](F)(F)O[SiH3] + O >> O[B-](F)(F)F + O[SiH3]", "free_energy_at_25_C_kJ_per_mol": {"ωB97M-V": 2.9, "PBE0-D3(BJ)": 1.7, "r²SCAN-D4": 3.6, "LC-ωPBE-D3(BJ)": 2.0, "CCSD(T)": 3.3, "ωB97M-V in C-PCM": 5.2}, "energy_without_thermal_terms_by_ωB97M-V_kJ_per_mol": 17.3}, "other_saddles_or_held_points": {"about": "These are the structures' own B3LYP-D4 energies, with no thermal terms, above the reactants' complex. None is on the paths above.", "list": [{"between": ["the products' complex", "an intermediate with the bond broken and nothing in its place"], "is_a_saddle": false, "energy_kJ_per_mol": 185.6, "changing_bonds_ang": ["B–O 3.50"]}]}, "starts_in_the_search": 9041, "doubts": ["With a charge of -2, the continuum's errors are likely to be much larger than usual."], "series": ["B⁻–OSiH₃, with OH or F on the centre, in which what changes is the number of F groups on the centre", "[BF₃–OSiH₃]⁻ with each etchant"], "structures_ang": {"the separate cluster": ["F 1.188 2.254 0.583", "B 0.129 1.329 0.396", "F -0.932 1.999 -0.279", "F -0.358 0.935 1.679", "O 0.596 0.196 -0.359", "Si -0.020 -1.318 -0.469", "H 0.106 -2.059 0.814", "H -1.457 -1.297 -0.852", "H 0.748 -2.039 -1.512"], "the reactants' complex": ["F -1.159 -1.315 1.103", "B 0.184 -1.087 1.538", "F 0.271 -1.497 2.893", "F 1.040 -1.910 0.757", "O 0.555 0.295 1.374", "Si 0.138 1.592 2.295", "O -0.271 0.135 -2.675", "O 0.357 -2.330 -2.027", "O -2.160 0.511 -0.894", "O 1.690 1.025 -1.160", "H 0.431 2.809 1.503", "H 0.928 1.632 3.552", "H -1.305 1.561 2.645", "H -0.386 0.394 -3.600", "H 0.110 -1.397 -2.333", "H 0.582 -2.219 -1.087", "H -1.856 -0.076 -0.181", "H -1.467 0.393 -1.621", "H 0.967 0.728 -1.798", "H 1.351 0.755 -0.284"], "saddle 1": ["F 0.995 -0.275 -0.163", "B 0.584 -0.040 1.090", "F 1.255 -0.578 2.118", "F -0.523 0.673 1.332", "O -0.846 -1.995 0.924", "Si -0.101 -3.354 0.528", "O -2.229 -0.811 -1.013", "O 1.857 1.844 1.099", "O -1.024 1.582 -1.929", "O 0.631 3.135 -0.719", "H 0.073 -3.539 -0.954", "H 1.282 -3.480 1.098", "H -0.817 -4.593 0.987", "H -1.761 0.016 -1.257", "H 1.385 2.408 0.360", "H 1.727 2.340 1.920", "H -0.361 2.219 -1.459", "H -1.681 -1.239 -0.289", "H -1.696 2.157 -2.322", "H 1.252 3.528 -1.350"], "the products' complex": ["F -1.455 0.730 3.431", "B -1.166 0.872 2.045", "F -0.925 2.255 1.773", "F -2.374 0.523 1.326", "O 0.771 0.277 -0.823", "Si 1.857 1.384 -1.253", "O 0.862 -2.298 -1.266", "O -0.065 0.044 1.692", "O -0.439 -2.663 1.211", "O -1.806 0.506 -1.460", "H 2.432 2.115 -0.079", "H 3.024 0.800 -1.988", "H 1.288 2.437 -2.153", "H 0.293 -2.462 -2.032", "H 0.250 0.189 0.754", "H 0.853 -1.295 -1.144", "H -0.372 -1.718 1.486", "H -0.018 -2.658 0.323", "H -2.185 0.521 -0.564", "H -0.825 0.439 -1.279"]}, "run_times": ["search by a learned potential (OrbMol-v2) plus a model of solvation, 2 runs (11 to 20 atoms): 298 to 1,217 s each on 16 vCPUs (AMD EPYC).", "convergence of saddles, with the descents to their ends, by B3LYP-D4 in C-PCM water, in PySCF, 3 runs (20 atoms): 424 to 960 s each on 8 vCPUs (AMD EPYC).", "relaxation of the lowest candidates by B3LYP-D4 in C-PCM water, in PySCF, 2 runs (20 atoms): 249 to 261 s each on 8 vCPUs (AMD EPYC).", "vibrations by B3LYP-D4 in C-PCM water, in PySCF, 3 runs (20 atoms): 404 to 471 s each on 16 vCPUs (AMD EPYC, Intel Xeon).", "search by a learned potential (OrbMol-v2) plus a model of solvation, 4 runs (3 to 9 atoms): 10 to 36 s each on 4 vCPUs (AMD EPYC).", "relaxation of the lowest candidates by B3LYP-D4 in C-PCM water, in PySCF, 5 runs (3 to 11 atoms): 17 to 159 s each on 4 vCPUs (AMD EPYC, Intel Xeon).", "vibrations by B3LYP-D4 in C-PCM water, in PySCF, 5 runs (3 to 11 atoms): 7 to 110 s each on 4 vCPUs (AMD EPYC).", "def2-TZVPD single points in PySCF, in four functionals in SMD water, and in ωB97M-V also in C-PCM and a vacuum, 8 runs (3 to 20 atoms): 18 to 580 s each on 4 vCPUs (AMD EPYC)."]}